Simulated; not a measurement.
{"formula": "GdO(IO3)", "space_group": "Pca2_1", "property": "Mössbauer parameters", "of": {"nucleus": "155Gd"}, "method": {"name": "r²SCAN+rVV10", "program": "dft", "known_error": "In our tests its isomer shifts missed 17 measured ones by 0.02 mm/s on average, of a range of 0.7."}, "notes": ["The parameters are for atoms at rest. Velocities are for the γ ray of 86.5 keV. The coupling is eQVzz, for the ground level's tabulated quadrupole moment Q of +1270 mb (Stone, IAEA, INDC(NDS)-0833, 2021).", "The isomer shift is against a source in SmPd₃, from the density at the nucleus by a straight line that is fitted to the measured shifts of 17 sites. Thirteen of those sites are in closely related silicides, and none is in an oxide. In our tests on three metals, Vzz was 0.4 to 1.6 times the measured one.", "Spin–orbit coupling is left out, which can move the gradients at and beside Gd and I. In our tests it moved some heavy elements' by next to nothing, and Bi's in Bi₂Se₃ by over half.", "The gradients are those of the magnetic state, whose order, uneven filling of the orbitals or slight distortion can give a site a gradient or an asymmetry that the structure's symmetry forbids.", "The remaining notes are on the crystal's structure and ground state.", "The gap in r²SCAN+rVV10 is typically 20 to 30% too narrow, by our tests.", "r²SCAN+rVV10 can choose the wrong magnetic order, or give one to a crystal that really has none."], "structure": {"cell": {"a": 5.605, "b": 10.886, "c": 5.583}, "sites": [["Gd", "4a", 0.01, 0.1035, 0], ["I", "4a", 0.0042, 0.3625, 0.4934], ["O", "4a", 0.1357, 0.2202, 0.382], ["O", "4a", 0.1442, 0.7183, 0.2445], ["O", "4a", 0.244, 0.9907, 0.7498], ["O", "4a", 0.2524, 0.4365, 0.1579]], "relaxed_in": "r²SCAN+rVV10", "starting_structure": "a guess, made by putting other elements into another crystal's structure, and relaxing or resizing it with learned potentials"}, "values": {"sites": {"Gd": {"isomer_shift_mm_per_s": 0.54, "quadrupole_coupling_mm_per_s": 7.36, "Vzz_1e21_V_per_m2": 16.7, "asymmetry": 0.3, "Vzz_axis": "at 84° to its shortest bond (to O)"}}}, "ground_state": {"method": "r²SCAN+rVV10", "program": "dft", "energy_above_hull_meV_per_atom": 0, "magnetic_order": "antiferromagnetic"}, "notes_on_the_results": {"notes": ["No hyperfine field is given, since in our tests at Eu and Gd its contact part was 3 to 8 times the whole measured field."]}, "run_times": {"this_property": ["r²SCAN+rVV10 single point with electric field gradients (24 atoms, 144 k-points, spin-polarised): 2.9 min on 16 vCPUs (Intel Xeon)."]}}